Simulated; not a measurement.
{"material": "amorphous Si₉₄Y₆ oxynitride with 78% N", "family": "silicate glasses and oxynitrides", "design": {"base": "Si", "second": "Y", "second_percent": 6, "third": null, "third_percent": 0, "fourth": null, "fourth_percent": 0, "nitrogen": 78}, "nominal_atomic_percent": {"N": 45.73, "O": 12.9, "Si": 38.89, "Y": 2.48}, "method": "One cell of this glass, which learned potentials quenched from the melt and DFT then relaxed. One cell's values scatter about the glass's. Springs kept the hot anions from pairing. So fast a quench leaves more disorder than a real glass has, and the composition may really crystallise or unmix. VASP then calculated the cells in r²SCAN+rVV10 at one k-point, without spin. A cell counts as relaxed if no force is over 0.15 eV/Å. A learned potential proposes how the ions follow a strain or a field, and directions in which it slides are pinned. That can leave one cell's modulus a fifth too high. The moduli are Voigt's averages, an upper bound. Neighbours are counted within 1.32 times the cation's usual distance to its three nearest anions, and their means are over the cations. The mean bond length averages each kind of bond's median. The formation energy is from the elements' crystals and molecules, whose runs had their own cutoff and k-meshes, with no correction. The electrons' responses are plain r²SCAN's. The spectrum is of independent electrons on a finer mesh, with the empty bands raised by HSE06's shift. Tauc's line is fitted where α is 30,000 to 200,000 per cm, and no gap is given where it ends well below the cells' lowest transitions. The index is at 633 nm, from ε∞ in a finite field, with that spectrum's dispersion.", "check_against_measurements": {"summary": "Against measurements on dense films and bulk glasses of oxides and oxynitrides, this method's mean error, and its root-mean-square error in a change, were: density 1% low and 5% (45 cases); Young's modulus 18% low and 21% (29 cases); index 1% high and 3% (34 cases); dielectric constant κ 3% low and 37% (76 cases); Tauc gap 13% low and 23% (31 cases, and 1 with no value). Over amorphous materials of all sorts, they were 1% high and 2% for 50 bond lengths, and 1% high and 13% for 53 coordination numbers. No formation energy or thermal conductivity was compared.", "properties": {"density": {"bar": "met", "least_change_taken_as_resolved": "12%"}, "Young's modulus": {"bar": "missed, with an error in a change of 21% (23% among films), against a bar of 11% and 64% for predicting no change", "least_change_taken_as_resolved": "26%"}, "refractive index": {"bar": "missed, with an error in a change of 4.1% among films, against a bar of 3.5% and 19% for predicting no change", "least_change_taken_as_resolved": "7%"}, "dielectric constant κ": {"bar": "missed, with an error in a change of 37% (45% among films), against a bar of 15% and 90% for predicting no change", "least_change_taken_as_resolved": "45%"}, "Tauc gap": {"bar": "missed, with an error in a change of 23%, against a bar of 9% and 39% for predicting no change", "least_change_taken_as_resolved": "26%"}, "mean bond length": {"bar": "missed, with an error in a change of 2.7% among films, against a bar of 2% and 22% for predicting no change", "least_change_taken_as_resolved": "4%"}, "mean coordination number": {"bar": "missed, with an error in a change of 13% (15% among films), against a bar of 10% and 69% for predicting no change", "least_change_taken_as_resolved": "17%"}}}, "atoms_in_the_cell": {"N": 45, "O": 13, "Si": 38, "Y": 3}, "density_g_per_cm3": 3.115, "youngs_modulus_gpa": 195.705, "mean_coordination": 4.146, "mean_bond_length_angstrom": 1.803, "formation_energy_ev_per_atom": -1.48, "bulk_modulus_gpa": 137.718, "shear_modulus_gpa": 77.467, "failures": [], "structure_from_the_learned_potential": {"cubic_cell_side_angstrom": 10.509, "positions_angstrom": {"N": [[10.38, 6.943, 3.146], [5.016, 4.624, 3.389], [6.065, 9.092, 5.99], [4.337, 5.546, 0.477], [2.201, 0.526, 7.879], [6.005, 6.147, 5.885], [5.867, 10.135, 3.569], [5.033, 7.84, 2.237], [10.066, 6.51, 8.472], [5.962, 4.604, 8.705], [0.589, 0.599, 5.91], [8.473, 8.614, 1.984], [0.427, 4.14, 2.744], [7.862, 8.063, 4.544], [1.383, 7.097, 6.512], [10.175, 1.327, 8.703], [7.02, 2.084, 10.367], [7.768, 7.721, 7.45], [4.92, 2.729, 1.675], [4.553, 1.963, 4.451], [6.365, 9.837, 0.688], [7.421, 2.634, 7.735], [4.413, 0.884, 9.981], [8.485, 4.688, 9.837], [9.092, 2.955, 4.807], [4.135, 9.211, 7.938], [8.913, 0.426, 3.712], [7.35, 0.833, 5.61], [0.356, 5.634, 0.501], [6.991, 2.366, 3.061], [3.753, 6.262, 8.239], [7.144, 10.454, 8.47], [1.147, 10.49, 0.04], [0.358, 9.692, 3.085], [6.651, 4.383, 1.182], [8.155, 4.981, 6.918], [1.792, 8.108, 9.083], [3.915, 0.139, 2.217], [2.736, 2.597, 6.364], [4.996, 1.252, 7.282], [0.871, 1.894, 3.552], [5.249, 3.89, 6.036], [6.77, 7.005, 0.296], [10.064, 9.205, 7.762], [3.412, 10.371, 5.326]], "O": [[9.137, 0.386, 0.941], [3.92, 7.817, 5.709], [3.332, 3.836, 9.017], [8.548, 5.908, 2.087], [3.205, 5.611, 5.136], [2.252, 7.821, 3.876], [4.158, 8.095, 10.234], [1.633, 8.092, 1.354], [0.499, 4.077, 8.621], [8.559, 8.744, 9.867], [0.638, 4.128, 5.628], [2.463, 2.34, 1.187], [0.118, 2.379, 0.615]], "Si": [[1.512, 8.918, 0.005], [3.502, 7.819, 8.758], [9.322, 10.04, 2.319], [7.658, 5.576, 0.619], [0.131, 0.482, 4.22], [8.052, 1.786, 4.306], [0.118, 3.393, 4.29], [5.287, 9.46, 2.096], [0.606, 7.748, 7.848], [10.369, 5.59, 2.045], [4.402, 9.22, 6.252], [4.333, 0.371, 3.925], [0.992, 2.657, 2.009], [7.02, 9.786, 4.758], [5.011, 7.148, 0.749], [10.261, 0.894, 10.385], [7.506, 8.535, 0.575], [6.318, 0.51, 9.967], [10.201, 5.179, 9.605], [6.868, 7.598, 5.941], [5.009, 4.563, 1.651], [0.414, 0.176, 7.661], [3.868, 1.415, 1.109], [2.283, 0.978, 6.161], [1.054, 8.161, 2.893], [4.374, 5.073, 9.247], [8.614, 6.31, 7.717], [2.526, 7.166, 5.317], [5.394, 2.931, 3.434], [8.704, 7.411, 3.161], [6.765, 1.145, 7.229], [3.913, 0.333, 8.381], [4.391, 2.429, 6.133], [4.834, 5.251, 5.002], [6.729, 2.71, 1.399], [6.435, 4.745, 6.977], [8.342, 9.137, 8.309], [7.202, 3.466, 9.205]], "Y": [[2.2, 4.816, 7.072], [1.831, 2.406, 9.37], [9.515, 3.116, 7.011]]}}, "structure_relaxed_by_dft": {"cubic_cell_side_angstrom": 10.501, "positions_angstrom": {"N": [[10.386, 6.942, 3.134], [4.99, 4.617, 3.386], [6.057, 9.092, 5.973], [4.321, 5.543, 0.475], [2.196, 0.525, 7.876], [6.017, 6.139, 5.866], [5.865, 10.132, 3.558], [5.011, 7.831, 2.236], [10.059, 6.5, 8.454], [5.964, 4.6, 8.703], [0.581, 0.6, 5.913], [8.473, 8.601, 1.983], [0.438, 4.144, 2.736], [7.858, 8.066, 4.534], [1.367, 7.102, 6.486], [10.16, 1.317, 8.704], [7.012, 2.075, 10.366], [7.762, 7.722, 7.429], [4.911, 2.731, 1.677], [4.545, 1.956, 4.454], [6.359, 9.819, 0.693], [7.421, 2.624, 7.741], [4.408, 0.883, 9.981], [8.493, 4.644, 9.868], [9.085, 2.957, 4.798], [4.132, 9.207, 7.929], [8.9, 0.424, 3.711], [7.342, 0.838, 5.608], [0.367, 5.65, 0.485], [6.982, 2.364, 3.061], [3.753, 6.254, 8.224], [7.136, 10.44, 8.463], [1.161, 10.497, 0.058], [0.354, 9.674, 3.102], [6.636, 4.382, 1.185], [8.141, 4.97, 6.926], [1.788, 8.116, 9.06], [3.909, 0.14, 2.213], [2.724, 2.596, 6.348], [4.991, 1.259, 7.282], [0.861, 1.893, 3.553], [5.242, 3.893, 6.033], [6.762, 6.993, 0.311], [10.051, 9.194, 7.752], [3.402, 10.361, 5.323]], "O": [[9.127, 0.386, 0.943], [3.92, 7.802, 5.718], [3.338, 3.823, 9.008], [8.555, 5.901, 2.086], [3.2, 5.602, 5.131], [2.275, 7.81, 3.864], [4.136, 8.094, 10.225], [1.638, 8.09, 1.353], [0.498, 4.069, 8.612], [8.556, 8.726, 9.859], [0.632, 4.135, 5.624], [2.459, 2.344, 1.192], [0.115, 2.382, 0.619]], "Si": [[1.532, 8.923, 0.002], [3.496, 7.811, 8.741], [9.316, 10.027, 2.32], [7.654, 5.562, 0.623], [0.124, 0.481, 4.224], [8.04, 1.789, 4.302], [0.118, 3.399, 4.282], [5.28, 9.449, 2.092], [0.604, 7.745, 7.833], [10.376, 5.595, 2.03], [4.398, 9.214, 6.244], [4.325, 0.365, 3.922], [0.994, 2.656, 2.011], [7.024, 9.786, 4.745], [4.998, 7.144, 0.745], [10.252, 0.893, 10.381], [7.505, 8.521, 0.577], [6.316, 0.502, 9.964], [10.184, 5.17, 9.595], [6.86, 7.601, 5.926], [4.997, 4.564, 1.651], [0.413, 0.17, 7.665], [3.862, 1.413, 1.107], [2.276, 0.979, 6.16], [1.071, 8.158, 2.892], [4.377, 5.071, 9.236], [8.629, 6.322, 7.657], [2.528, 7.157, 5.31], [5.382, 2.925, 3.439], [8.712, 7.405, 3.16], [6.759, 1.146, 7.228], [3.912, 0.337, 8.376], [4.381, 2.433, 6.133], [4.833, 5.252, 4.992], [6.724, 2.708, 1.401], [6.423, 4.754, 6.977], [8.336, 9.129, 8.302], [7.207, 3.46, 9.209]], "Y": [[2.192, 4.801, 7.068], [1.828, 2.408, 9.379], [9.504, 3.101, 7.007]]}}, "run_times": ["melt and quench on the learned potential PET-MAD-S 1.6 (with VASP's single points, to correct its pressure), 6 runs (97 to 104 atoms): 3,525 to 8,455 s each on 4 vCPUs (AMD EPYC, Intel Xeon).", "r²SCAN+rVV10 relaxation in VASP, 6 runs (97 to 104 atoms): 197 to 677 s each on 16 vCPUs (AMD EPYC, Intel Xeon).", "r²SCAN response to a field in VASP, 4 runs (97 to 104 atoms): 848 to 1,263 s each on 16 vCPUs (AMD EPYC, Intel Xeon).", "r²SCAN+rVV10 force constants in VASP, 4 runs (97 to 104 atoms): 382 to 638 s each on 16 vCPUs (AMD EPYC, Intel Xeon).", "r²SCAN+rVV10 elastic constants in VASP, 6 runs (97 to 104 atoms): 753 to 844 s each on 16 vCPUs (AMD EPYC, Intel Xeon).", "HSE06 levels in VASP, 4 runs (97 to 104 atoms): 125 to 232 s each on 16 vCPUs (AMD EPYC, Intel Xeon).", "r²SCAN optical spectrum in VASP, 4 runs (97 to 104 atoms): 355 to 793 s each on 16 vCPUs (AMD EPYC, Intel Xeon)."]}